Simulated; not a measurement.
{"formula": "TaRh3", "space_group": "Pm-3m", "property": "core-level shift in X-ray photoemission", "of": {"line": "Ta 4f", "reference": "tantalum, in space group 229"}, "method": {"name": "r²SCAN without spin–orbit coupling, with a core electron lifted to the Fermi level on one atom in a supercell of 32 atoms, and the valence electrons relaxed (ΔSCF). Our own script subtracts the reference crystal's result", "program": "VASP 6.6.1", "known_error": "In our tests on 43 lines of metals it missed the measured shifts by 0.3 eV on average, and Pd's and Pt's in intermetallics were about 0.6 too high."}, "notes": ["A positive shift is a higher binding energy than the reference's. The initial-state part is from the level's depth in the ground state, and the screening part is positive where the hole is screened less well than in the reference. Satellites, vibrations and surfaces are left out.", "The level's depth is from the crystal's own cell, and the screening part from two runs of the supercell with the same settings, with the hole and without. There the hole's atom is a species of its own, and the others may have softer PAW files.", "The reference was calculated at its measured structure."], "values": {"binding_energy_from_the_fermi_level_eV": 23.34, "binding_energy_shift_eV": 1.74, "initial_state_part_eV": 1.56, "screening_part_eV": 0.18, "counted_from": "the Fermi level", "reference_counted_from": "the Fermi level"}, "structure": {"cell": {"a": 3.864}, "sites": [["Ta", "1a", 0, 0, 0], ["Rh", "3c", 0, 0.5, 0.5]], "relaxed_in": "r²SCAN", "starting_structure": "a measured one from the Crystallography Open Database"}, "ground_state": {"method": "r²SCAN", "program": "our DFT code", "energy_above_hull_meV_per_atom": 0, "magnetic_order": "none"}, "run_times": {"this_property": ["VASP, r²SCAN ground state with its core levels, 2 runs: 19 s (1 atom, 23×23×23 k-mesh) and 56 s (4 atoms, 3,456 k-points) on 16 vCPUs (AMD EPYC).", "VASP, r²SCAN ΔSCF core-level binding energy from a ground state and a core-hole run, 2 runs: 2.4 min (32 atoms, 54 k-points) and 5.0 min (27 atoms, 4×4×4 k-mesh) on 16 vCPUs (Intel Xeon).", "Together these used 2.3 vCPU-hours.", "Its runs, timed or not, include those on its reference."]}}